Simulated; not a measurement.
{"material": "amorphous SiO₂/largely crystalline HfO₂ with an oxide layer of 75% Mg and 25% Zr", "family": "dipole layers between amorphous silica and largely crystalline hafnia", "design": {"dopant": "Zr", "codopant": "Mg", "share": 75}, "added_cations_1e14_per_cm2": {"Mg": 5.44, "Zr": 1.81}, "method": "Learned potentials made this structure. NEP89 quenched the two films, and PET-MAD relaxed them, and then, with every mass set to 25 u, melted the middle of the stack at 5000 K, held it at 3200 K for 4.5 ps, cooled it to 1400 K in 9 ps and then to 100 K, and relaxed it. r²SCAN at 500 eV (PAW, Γ point, dipole correction) then relaxed it for up to 12 steps, towards 0.12 eV/Å. Atoms tagged 0 stayed where the potentials put them, and those tagged 2 moved as one body. The undoped stacks' and crystalline oxides' values were calculated beforehand in the DFT code, with the same PAW files. A threshold shift is the vacuum step of a blank, which is the same stack with a layer of HfO₂, less this stack's.", "check_against_measurements": "This method missed its check: for six elements, differences between mean shifts were 0.32 V off, where 0.25 was allowed and predicting no change gives 0.44. That supports a large change's direction, and not its size. The other quantities are unchecked. No measured shift was compared for Zr.", "limits": "There is no silicon channel, gate metal or fixed charge, and the layer was put at the interface by hand. The potentials have no explicit long-range electrostatics. PET-MAD's energies favour large dipoles more than r²SCAN's do, so it probably exaggerates differences between layers. The slab's free faces can set its gap. The melt's height is fixed by an assumed volume for each oxide, which the added thickness mostly repeats.", "note": "This is one small glass. Its step scatters from glass to glass by 0.6 to 1.2 V, depending on the layer, so only the mean of many is a prediction. A state's shares are as the DFT code divides it among the atoms, and another division would give other shares.", "zero_of_the_shifts": "The blank only adds HfO₂ to HfO₂, which should shift nothing, yet its vacuum step lies 0.26 ± 0.05 V from that of the stack with no layer, for an unknown cause. So the zero of these shifts is unsure by about that much, and those from the blank were mostly more negative than the measured ones. This layer's mean shift is negative from the blank and positive from the stack with no layer, so the calculation doesn't show which way it moves a threshold.", "threshold_shift_of_all_cells_V": {"mean": -0.155, "standard_error": 0.074, "cells": 128, "mean_from_the_stack_with_no_layer": 0.11}, "r2SCAN": {"vacuum_step_hafnia_less_silica_eV": -1.585, "slab_gap_eV": 4.09, "highest_filled_state_shares": {"O": 0.95, "Si": 0.04, "Hf": 0.0, "Zr": 0.0, "Mg": 0.01}, "lowest_empty_state_shares": {"O": 0.4, "Si": 0.0, "Hf": 0.6, "Zr": 0.0, "Mg": 0.0}, "threshold_shift_V": -0.206, "largest_force_left_eV_per_angstrom": 0.241, "dopants": {"Mg": {"effective_coordination_number": 4.38, "oxygen_bond_angstrom": 2.034, "share_of_its_oxygens_on_Si": 0.38, "share_of_its_oxygens_on_Hf": 0.67}, "Zr": {"effective_coordination_number": 4.99, "oxygen_bond_angstrom": 2.071, "share_of_its_oxygens_on_Si": 0.67, "share_of_its_oxygens_on_Hf": 0.42}}, "Si_O_Si_bridges": 40, "oxygens_on_one_Si": 15, "O_O_bonds": 0}, "structure_from_the_learned_potentials": {"cell_angstrom": [10.5, 10.5, 28.0], "elements": "O O Si O Si O Si O O O O Si O Si O O Si O O O O O O Si O O O O Si O O O Si Si Si O O Si O O Si O Si O O Si Si O O Si O Si Si O Si Si O O O O O O O O O O O Si O O Si Si Hf O O Hf O Hf Hf O O O O O O Hf O Hf O O O O O Hf Hf O Hf Hf O O Hf Hf O O Hf Hf Hf O O Hf O Hf O O O O O O Hf Hf O O O Hf O Hf O O O O O O O O O O O O Hf O O O Hf Hf O Zr Mg O O Zr O O O Mg Mg O O O Mg O Mg Mg", "tags": "111000110001001010101111110011110111101001001100010100001011100110110101222222112212222211212222122111211211212111222212121211211121111121121121111111111111111111", "positions_angstrom": [[0.216, 5.252, 10.632], [2.8, 5.596, 9.937], [8.254, 7.815, 11.42], [10.055, 2.446, 8.879], [4.059, 4.326, 5.929], [10.076, 6.903, 7.72], [1.467, 6.276, 10.664], [9.374, 4.094, 12.664], [9.13, 8.247, 5.842], [6.52, 6.773, 7.684], [8.006, 0.011, 5.774], [4.197, 8.878, 10.568], [5.602, 4.932, 5.863], [1.937, 6.441, 5.621], [1.177, 7.527, 9.67], [5.473, 0.71, 6.511], [6.896, 4.217, 9.583], [7.048, 4.171, 7.916], [5.576, 7.909, 14.914], [9.766, 10.467, 7.627], [4.635, 0.863, 9.872], [5.593, 8.424, 9.826], [3.3, 9.345, 9.261], [3.218, 0.448, 9.161], [4.037, 3.364, 9.702], [7.811, 6.638, 14.711], [3.003, 5.303, 5.083], [2.064, 6.485, 7.246], [9.564, 10.42, 11.684], [8.582, 4.044, 15.194], [1.643, 3.579, 8.774], [5.949, 5.371, 10.113], [3.913, 1.186, 6.355], [7.375, 9.816, 13.664], [9.275, 4.978, 11.312], [3.383, 9.971, 11.747], [2.875, 1.793, 14.182], [9.46, 9.825, 6.137], [8.414, 4.337, 10.151], [7.665, 1.368, 7.968], [1.809, 9.397, 5.878], [7.987, 7.802, 9.824], [6.841, 5.403, 6.86], [6.835, 9.361, 7.887], [7.118, 8.301, 12.69], [0.967, 2.502, 9.739], [6.793, 7.977, 8.742], [0.389, 10.054, 5.353], [3.007, 0.001, 5.646], [6.46, 6.962, 13.932], [3.948, 2.685, 5.636], [3.046, 4.328, 8.918], [1.074, 7.456, 8.081], [0.328, 6.162, 5.316], [9.141, 1.09, 8.643], [9.542, 6.713, 6.194], [2.847, 7.19, 14.37], [3.537, 4.511, 7.409], [3.96, 7.611, 11.506], [0.7, 3.762, 14.5], [9.51, 8.781, 11.669], [3.166, 1.264, 7.801], [1.465, 8.93, 7.441], [1.179, 2.765, 11.328], [1.546, 6.813, 12.166], [2.218, 7.992, 5.116], [9.173, 0.458, 10.189], [9.747, 4.473, 14.192], [8.254, 5.712, 6.08], [1.864, 1.042, 9.868], [6.946, 0.243, 7.017], [4.939, 2.324, 10.535], [9.843, 8.715, 22.48], [2.839, 2.218, 20.911], [8.088, 4.622, 22.907], [8.092, 0.808, 21.392], [9.838, 2.22, 20.908], [4.59, 0.808, 21.395], [4.628, 0.846, 15.294], [10.186, 10.072, 17.888], [2.84, 7.466, 20.895], [1.091, 9.86, 22.912], [0.465, 8.949, 15.315], [8.094, 9.864, 22.912], [9.842, 4.939, 21.092], [6.342, 8.717, 22.484], [6.34, 10.193, 21.102], [1.093, 6.054, 21.375], [9.803, 6.648, 17.003], [8.148, 0.7, 19.256], [4.588, 9.864, 22.917], [1.193, 1.282, 19.195], [9.846, 7.466, 20.892], [2.842, 3.471, 22.493], [6.341, 3.475, 22.488], [8.089, 2.178, 22.864], [3.04, 2.077, 18.737], [9.84, 3.472, 22.49], [9.843, 10.193, 21.096], [8.091, 9.257, 15.016], [3.786, 7.986, 15.944], [9.509, 7.573, 15.334], [4.592, 2.176, 22.868], [4.996, 3.006, 18.036], [6.352, 6.846, 18.525], [1.091, 0.807, 21.39], [6.925, 3.744, 16.206], [2.441, 8.874, 17.647], [1.091, 7.418, 22.85], [1.218, 10.154, 16.655], [1.092, 4.616, 22.908], [9.905, 5.533, 18.588], [5.863, 0.418, 16.856], [4.52, 0.786, 19.32], [6.341, 4.94, 21.087], [8.094, 7.424, 22.846], [6.336, 2.219, 20.908], [2.843, 4.936, 21.094], [2.836, 7.267, 18.752], [8.092, 6.057, 21.373], [4.516, 6.182, 19.276], [4.593, 4.62, 22.908], [8.072, 5.908, 19.266], [2.841, 8.715, 22.482], [7.744, 2.527, 17.5], [9.847, 1.71, 18.342], [1.087, 2.173, 22.865], [5.097, 8.115, 17.521], [6.126, 5.375, 17.065], [5.985, 0.021, 14.034], [6.343, 7.469, 20.894], [3.287, 4.754, 12.54], [1.166, 6.252, 19.257], [3.231, 4.331, 15.207], [10.078, 3.675, 18.236], [2.97, 1.211, 16.817], [4.595, 7.423, 22.846], [7.62, 8.341, 18.053], [6.253, 1.512, 18.544], [2.841, 10.191, 21.099], [3.351, 9.775, 15.177], [2.397, 3.628, 17.654], [4.592, 6.055, 21.373], [1.945, 2.818, 15.84], [6.452, 2.76, 10.242], [2.308, 1.284, 12.218], [8.96, 9.25, 19.09], [5.736, 5.764, 13.206], [8.588, 6.338, 11.879], [2.072, 5.456, 13.832], [10.355, 6.024, 14.277], [8.305, 0.24, 12.709], [5.566, 2.782, 15.084], [2.675, 8.344, 12.802], [6.66, 9.105, 16.522], [0.509, 0.305, 12.299], [0.37, 1.618, 16.499], [4.363, 2.258, 12.045], [4.447, 3.624, 13.639], [3.058, 6.376, 17.019], [4.076, 4.702, 17.221], [4.648, 5.794, 11.467]]}, "structure_after_r2SCAN": {"cell_angstrom": [10.5, 10.5, 28.0], "elements": "O O Si O Si O Si O O O O Si O Si O O Si O O O O O O Si O O O O Si O O O Si Si Si O O Si O O Si O Si O O Si Si O O Si O Si Si O Si Si O O O O O O O O O O O Si O O Si Si Hf O O Hf O Hf Hf O O O O O O Hf O Hf O O O O O Hf Hf O Hf Hf O O Hf Hf O O Hf Hf Hf O O Hf O Hf O O O O O O Hf Hf O O O Hf O Hf O O O O O O O O O O O O Hf O O O Hf Hf O Zr Mg O O Zr O O O Mg Mg O O O Mg O Mg Mg", "tags": "111000110001001010101111110011110111101001001100010100001011100110110101222222112212222211212222122111211211212111222212121211211121111121121121111111111111111111", "positions_angstrom": [[0.319, 5.108, 10.487], [2.85, 5.551, 9.864], [8.415, 7.667, 11.28], [10.055, 2.446, 8.879], [4.059, 4.326, 5.929], [10.076, 6.903, 7.72], [1.517, 6.195, 10.605], [9.482, 3.921, 12.548], [9.13, 8.247, 5.842], [6.52, 6.773, 7.684], [8.006, 0.011, 5.774], [4.188, 8.79, 10.545], [5.602, 4.932, 5.863], [1.937, 6.441, 5.621], [1.198, 7.487, 9.672], [5.473, 0.71, 6.511], [6.949, 4.172, 9.566], [7.048, 4.171, 7.916], [5.842, 7.586, 14.798], [9.766, 10.467, 7.627], [4.671, 0.805, 9.781], [5.641, 8.391, 9.873], [3.36, 9.264, 9.186], [3.249, 0.366, 9.106], [4.098, 3.317, 9.683], [8.087, 6.39, 14.472], [3.003, 5.303, 5.083], [2.064, 6.485, 7.246], [9.65, 10.3, 11.587], [8.719, 3.761, 15.093], [1.705, 3.474, 8.717], [6.052, 5.35, 10.106], [3.913, 1.186, 6.355], [7.517, 9.546, 13.474], [9.404, 4.822, 11.208], [3.427, 9.886, 11.655], [2.908, 1.371, 14.013], [9.46, 9.825, 6.137], [8.481, 4.218, 10.082], [7.665, 1.368, 7.968], [1.809, 9.397, 5.878], [8.053, 7.741, 9.722], [6.841, 5.403, 6.86], [6.835, 9.361, 7.887], [7.27, 8.051, 12.54], [0.997, 2.428, 9.683], [6.793, 7.977, 8.742], [0.389, 10.054, 5.353], [3.007, 0.001, 5.646], [6.705, 6.675, 13.751], [3.948, 2.685, 5.636], [3.08, 4.254, 8.904], [1.074, 7.456, 8.081], [0.328, 6.162, 5.316], [9.141, 1.09, 8.643], [9.542, 6.713, 6.194], [3.172, 6.752, 14.141], [3.537, 4.511, 7.409], [3.915, 7.521, 11.464], [0.82, 3.45, 14.361], [9.639, 8.666, 11.524], [3.166, 1.264, 7.801], [1.465, 8.93, 7.441], [1.232, 2.681, 11.265], [1.567, 6.623, 12.138], [2.218, 7.992, 5.116], [9.212, 0.41, 10.147], [9.875, 4.215, 14.094], [8.254, 5.712, 6.08], [1.868, 0.937, 9.796], [6.946, 0.243, 7.017], [4.998, 2.242, 10.474], [10.067, 8.004, 22.034], [3.063, 1.507, 20.466], [8.312, 3.911, 22.461], [8.316, 0.096, 20.946], [10.061, 1.509, 20.463], [4.814, 0.096, 20.949], [4.745, 0.493, 14.904], [10.312, 9.463, 17.157], [3.063, 6.754, 20.449], [1.315, 9.148, 22.466], [0.789, 8.513, 14.652], [8.318, 9.153, 22.467], [10.065, 4.227, 20.646], [6.566, 8.005, 22.038], [6.564, 9.481, 20.657], [1.316, 5.342, 20.929], [10.122, 6.414, 16.843], [8.378, 0.011, 18.809], [4.812, 9.152, 22.472], [1.354, 0.54, 18.729], [10.07, 6.755, 20.446], [3.065, 2.76, 22.047], [6.564, 2.763, 22.042], [8.313, 1.467, 22.418], [3.119, 1.381, 18.375], [10.063, 2.761, 22.045], [10.066, 9.481, 20.65], [8.264, 9.022, 14.814], [3.996, 7.582, 15.691], [9.715, 7.36, 15.179], [4.816, 1.465, 22.422], [5.61, 2.576, 17.531], [6.554, 6.292, 18.169], [1.315, 0.096, 20.945], [7.032, 3.195, 16.017], [2.551, 8.357, 17.203], [1.315, 6.706, 22.405], [1.505, 9.696, 16.074], [1.315, 3.905, 22.462], [10.163, 4.978, 18.162], [5.954, -0.072, 16.458], [4.743, 0.268, 18.879], [6.565, 4.228, 20.641], [8.318, 6.712, 22.4], [6.56, 1.507, 20.462], [3.067, 4.225, 20.648], [3.096, 6.765, 18.349], [8.316, 5.345, 20.927], [4.708, 5.453, 18.834], [4.816, 3.909, 22.463], [8.286, 5.268, 18.816], [3.064, 8.003, 22.037], [8.097, 1.806, 17.04], [9.981, 1.133, 17.74], [1.31, 1.462, 22.419], [5.121, 7.628, 17.467], [6.315, 4.976, 16.632], [6.055, -0.366, 13.693], [6.567, 6.758, 20.448], [3.423, 4.548, 12.321], [1.441, 5.606, 18.843], [3.413, 3.902, 14.933], [10.388, 3.11, 17.725], [3.166, 0.72, 16.446], [4.818, 6.711, 22.4], [7.784, 7.768, 17.601], [6.526, 0.934, 18.157], [3.065, 9.479, 20.653], [3.446, 9.315, 14.766], [2.762, 3.081, 17.458], [4.815, 5.344, 20.928], [2.124, 2.475, 15.582], [6.504, 2.707, 10.2], [2.354, 1.149, 12.069], [9.253, 8.622, 18.51], [5.904, 5.506, 13.054], [8.78, 6.21, 11.747], [2.201, 5.144, 13.639], [10.536, 5.728, 14.215], [8.395, 0.074, 12.604], [5.752, 2.374, 14.732], [2.637, 8.219, 12.904], [6.813, 8.686, 16.221], [0.575, 0.194, 12.214], [0.6, 1.1, 16.028], [4.471, 2.109, 11.987], [4.776, 3.576, 13.405], [3.266, 5.881, 16.639], [4.339, 4.254, 17.032], [4.677, 5.749, 11.352]]}, "run_times": ["melt and quench of 2 cells with the learned potential PET-MAD, 64 runs (162 atoms): 2,016 to 4,498 s each on 4 vCPUs (AMD EPYC, Intel Xeon).", "r²SCAN relaxation, 128 runs (162 atoms): 100 to 1,011 s each on 16 vCPUs (AMD EPYC, Intel Xeon).", "HSE06 single point, 4 runs (162 atoms): 415 to 846 s each on 16 vCPUs (AMD EPYC, Intel Xeon)."]}